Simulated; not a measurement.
{"formula": "W4Mo", "space_group": "I4/m", "property": "Bader charges", "method": {"name": "r²SCAN, with Bader's analysis of the density", "program": "our DFT code", "known_error": "In our tests on over 100 crystals, our DFT code's and VASP's mean charges of an element differed by 0.01 e in the median, and by about 0.3 e at most, in perchlorates, where our DFT code's match a calculation with all the electrons."}, "notes": ["A Bader charge is not an oxidation state: in a salt it's usually smaller, and in an alloy it also counts how the atoms share the space.", "Our own script averages the atoms' charges, and gives any maximum of the density on a bond between two like atoms of a non-metal or metalloid to those atoms.", "Electrons between the atoms, as in an electride, count as an atom's unless the density has a maximum there.", "The values leave out spin–orbit coupling."], "values": {"mean_charges_e": {"W": -0.03, "Mo": 0.13}, "mean_basin_volumes_Å3": {"W": 16.1, "Mo": 14.8}}, "structure": {"cell": {"a": 7.078, "c": 3.165}, "sites": [["W", "8h", 0.2002, 0.4003, 0], ["Mo", "2a", 0, 0, 0]], "relaxed_in": "r²SCAN", "starting_structure": "a calculated one from the Alexandria database"}, "ground_state": {"method": "r²SCAN", "program": "our DFT code", "energy_above_hull_meV_per_atom": 3, "magnetic_order": "none"}, "run_times": {"this_property": ["Our DFT code, r²SCAN single point with Bader charges (5 atoms, 1,029 k-points): 32 s on 4 vCPUs (AMD EPYC)."]}}